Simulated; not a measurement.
{"series": "Al(CH3)3* + MoF6* → Al(CH3)3F* + MoF5*, on the clean faces of conductors", "what_changes": "the face", "about": "These values are gathered from the members' own records, and the series may have further members that aren't given here. A pair of members is compared in the methods that have both. The methods disagree on it if two put it in opposite orders, each by more than any stated margin, and it's otherwise too close to tell if one is within that margin. Signs are counted likewise. A percentage is null where the mean size is within the margin. Agreement between methods doesn't show that they're right.", "quantities": [{"quantity": "the reaction's energy, in eV", "methods_and_checks": ["Plane-wave PAW DFT. rev-vdW-DF2 made the structures and vibrations, from starts that learned potentials proposed, and r²SCAN+rVV10, optB88-vdW and RPBE are single points on those structures. optB88-vdW is close kin to rev-vdW-DF2, so their agreement shows little, and RPBE has no dispersion, so it binds large fragments too weakly. A star marks what is adsorbed. Each fragment is alone in its cell on a clean face, where a film that grows is crowded and rough. Energies are electronic, with no zero-point energy unless they say so. Against 9 binding energies of H, O and small molecules on Ru, Rh and Ir, derived from measurements, the mean absolute error was 0.33 eV (29% of the mean size) in rev-vdW-DF2, 0.49 (43%) in r²SCAN+rVV10, 0.33 (29%) in optB88-vdW and 0.29 (25%) in RPBE. In rev-vdW-DF2, all of them were too strong. RPBE's error is mostly that of NH₃ and two alkanes, which it binds too weakly or not at all. In rev-vdW-DF2, 7 differences between them of over 0.2 eV (0.61 on average) were 25% off, and 100% had the right sign. So rev-vdW-DF2 missed our pass mark (0.2 eV and 25%, with differences under 50% off and 85% right in sign). Trends between faces are barely tested. No measured case had a halogen, a precursor or a large ligand, or was on Mo or a compound. In all 26 whole reactions that were checked against tabulated enthalpies (of metal halides, carbonyls and RuO₄), all four methods put the way from the gaseous precursor to the film too far uphill, by a mean 1.6 to 1.9 eV a molecule (47% to 57% of the mean size). Their spread doesn't show this error, and how it's shared among the steps is unknown."], "members": [{"member": "Mo(110)", "note": "MoF6* is taken as it lands from the gas, with no full bond from its Mo to the slab. A form with one may be much lower, and may be the one in which it lands on another face. ", "rev-vdW-DF2": -1.72, "r²SCAN+rVV10": -1.7, "optB88-vdW": -1.71, "RPBE": -1.65}, {"member": "Mo(111)", "note": "MoF6* is taken as it lands from the gas, with no full bond from its Mo to the slab. A form with one may be much lower, and may be the one in which it lands on another face.", "rev-vdW-DF2": -1.21, "r²SCAN+rVV10": -1.18, "optB88-vdW": -1.28, "RPBE": -0.71}], "agreement": {"margin": 0.05, "all methods but RPBE": {"on_each_member's_sign": {"agree": 2, "disagree": 0}, "on_each_pair's_order": {"agree": 1, "disagree": 0}}, "all methods": {"on_each_member's_sign": {"agree": 2, "disagree": 0}, "on_each_pair's_order": {"agree": 1, "disagree": 0}}, "r²SCAN+rVV10 against rev-vdW-DF2": {"on_each_member's_sign": {"agree": 2, "disagree": 0}, "on_each_pair's_order": {"agree": 1, "disagree": 0}, "mean_difference": 0.025, "mean_absolute_difference_as_percent_of_the_mean_size": 1.7, "mean_absolute_difference_in_changes_between_members_as_percent_of_their_mean_size": 2.0}, "optB88-vdW against rev-vdW-DF2": {"on_each_member's_sign": {"agree": 2, "disagree": 0}, "on_each_pair's_order": {"agree": 1, "disagree": 0}, "mean_difference": -0.03, "mean_absolute_difference_as_percent_of_the_mean_size": 2.7, "mean_absolute_difference_in_changes_between_members_as_percent_of_their_mean_size": 15.7}, "RPBE against rev-vdW-DF2": {"on_each_member's_sign": {"agree": 2, "disagree": 0}, "on_each_pair's_order": {"agree": 1, "disagree": 0}, "mean_difference": 0.285, "mean_absolute_difference_as_percent_of_the_mean_size": 19.5, "mean_absolute_difference_in_changes_between_members_as_percent_of_their_mean_size": 84.3}}}, {"quantity": "the barrier, as the rise from the reactants to the highest of them, the top and the products, in eV", "methods_and_checks": ["Plane-wave PAW DFT. rev-vdW-DF2 made the structures and vibrations, from starts that learned potentials proposed, and r²SCAN+rVV10, optB88-vdW and RPBE are single points on those structures. optB88-vdW is close kin to rev-vdW-DF2, so their agreement shows little, and RPBE has no dispersion, so it binds large fragments too weakly. A star marks what is adsorbed. Each fragment is alone in its cell on a clean face, where a film that grows is crowded and rough. Energies are electronic, with no zero-point energy unless they say so. Against 15 barriers of small molecules on Ru, Rh, Ir and NiAl, derived from measurements (three are those of functionals that match molecular beams, one of them RPBE), the mean absolute error was 0.41 eV (46% of the mean size) in rev-vdW-DF2, 0.50 (55%) in r²SCAN+rVV10, 0.35 (39%) in optB88-vdW and 0.16 (18%) in RPBE. On average rev-vdW-DF2 put the 7 from the gas 0.56 eV (77%) too low, the 5 splittings on the surface 0.29 eV (31%) too low and the 3 recombinations 0.28 eV (22%) too high. In rev-vdW-DF2, 29 differences between them of over 0.2 eV (0.87 on average) were 58% off, and 86% had the right sign. So rev-vdW-DF2 missed our pass mark (0.2 eV and 25%, with differences under 50% off and 85% right in sign). RPBE met it. Trends between faces are barely tested. No measured case had a halogen, a precursor or a large ligand, or was on Mo or a silicide. In all 26 whole reactions that were checked against tabulated enthalpies (of metal halides, carbonyls and RuO₄), all four methods put the way from the gaseous precursor to the film too far uphill, by a mean 1.6 to 1.9 eV a molecule (47% to 57% of the mean size). Their spread doesn't show this error, and how it's shared among the steps is unknown."], "members": [{"member": "Mo(110)", "note": "On the lowest proposed path DFT couldn't converge this step's saddle, so the barrier is only an estimate, which may be too high or too low. MoF6* is taken as it lands from the gas, with no full bond from its Mo to the slab. A form with one may be much lower, and may be the one in which it lands on another face. ", "rev-vdW-DF2": 0.0, "r²SCAN+rVV10": 0.0, "optB88-vdW": 0.0, "RPBE": 0.0}, {"member": "Mo(111)", "note": "On the lowest proposed path DFT couldn't converge this step's saddle, so the barrier is only an estimate, which may be too high or too low. Further bonds part past its top. MoF6* is taken as it lands from the gas, with no full bond from its Mo to the slab. A form with one may be much lower, and may be the one in which it lands on another face. The minimum just before the top, with the reactants side by side, lies 0.30 eV below them apart, so the barrier from there is that much higher.", "r²SCAN+rVV10": 0.14, "optB88-vdW": 0.11, "RPBE": 0.38}]}]}